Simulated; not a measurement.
{"material": "Cu₃Au(111) on C-ended WC(0001) (tungsten carbide structure)", "family": "metal films on conducting carbides and nitrides", "design": {"metal": "Cu3Au(111)", "substrate": "WC(0001):C"}, "interface": "Cu₃Au(111) on C-ended WC(0001) (tungsten carbide structure)", "metal_structure": "L1₂", "model": "A clean film on a clean face, at 0 K. It is strained to a common cell with at least six of its atoms to a layer, and never to a smaller one or a multiple of that, even where the two lattices match, so it usually meets the face at many different sites. The work of adhesion is the work to part them, or twice the metal's surface energy if that is less. The contact angle follows from it by the Young–Dupré equation.", "method": "r²SCAN+rVV10 with PAW at 450 eV, in the DFT code. The learned potential PET-MAD searched for the face's reconstruction and the film's placing, and DFT relaxed the lowest that it found, with the ceramic's lower half held and the film's outer layers rigid. There is no dipole correction. Each material's crystal and surface energy, and an insulator's band edges, were calculated once beforehand, and aren't among this design's timed runs.", "check_against_measurements": {"summary": "The work of adhesion was compared with published wetting, mostly read at second hand (Samsonov 1980, Xiao 1996, Nicholas 1998, Frage 2002, and others). Nearly all is of liquid drops, whose works were divided by 0.78, the median ratio of the liquids' measured tensions to the calculated surface energies. Only six pairs on these crystals were scored, too few for a verdict. Changes between Ag, Cu, Co and Ni on TiN were 0.89 J/m² off, against 1.68 for predicting none. The one change of substrate was 2.7 J/m² off, against a single doubtful angle for Co on ZrN, so the least change is supported only for a change of metal. On TiN and TiC, Ag, Cu, Co and Sn came out 0.5 to 1.2 J/m² too high. Pairs that reacted in the laboratory or were disputed were left out, though some are allowed here, such as Co on TiC. The angle was not scored, and the height is unchecked. Those six are all on the rock salt structure. Two that were found later, Cu on Mo₂C and Ag on Ti₂SnC, were missed by 0.1 and 0.2 J/m². The second was calculated to wet fully, so its value is just twice silver's surface energy. The other structures are unchecked, as are films of Sb, Bi and compounds.", "properties": {"work of adhesion": {"bar": "missed, with an error in a change of 1.30 J/m² where at most 0.45 was allowed, on 4 independent changes where 8 were needed", "least_change_taken_as_resolved": "1.5 J/m²"}}}, "warnings": ["The film is perfectly ordered, and none of its elements is let gather at a face. Its contact angle is only formal."], "work_of_adhesion_J_per_m2": 3.26, "work_to_part_J_per_m2": 3.62, "work_to_part_before_sides_relax_J_per_m2": 4.36, "work_to_part_by_PET_MAD_J_per_m2": 3.72, "given_back_as_sides_relax_J_per_m2": {"film": 0.32, "ceramic": 0.41}, "contact_angle_degrees": 0, "metal_surface_energy_J_per_m2": 1.63, "ceramic_surface_energy_mean_of_both_faces_J_per_m2": 5.39, "first_layer_above_highest_ceramic_atom_angstrom": 1.57, "first_layer_to_nearest_ceramic_atom": {"Au–W": {"least_angstrom": 2.92, "mean_angstrom": 3.27, "film_atoms": 4, "film_atoms_near_the_least": 1, "near_means_within_angstrom": 0.35}, "Au–C": {"least_angstrom": 2.09, "mean_angstrom": 2.16, "film_atoms": 4, "film_atoms_near_the_least": 4, "near_means_within_angstrom": 0.35}, "Cu–W": {"least_angstrom": 2.73, "mean_angstrom": 2.9, "film_atoms": 12, "film_atoms_near_the_least": 9, "near_means_within_angstrom": 0.35}, "Cu–C": {"least_angstrom": 1.91, "mean_angstrom": 1.98, "film_atoms": 12, "film_atoms_near_the_least": 12, "near_means_within_angstrom": 0.35}}, "in_the_top_angstrom_of_a_cell_of_the_bare_face": "1 C", "area_angstrom2": 95.1, "film_principal_strains": [-0.0028, -0.0028], "angle_as_laid_between_film_shortest_in_plane_bond_and_face_shortest_repeat_degrees": 13.9, "k_mesh": [3, 3, 1], "crystals": ["Cu₃Au is indexed in Pm-3m, with a = 3.716 Å, as DFT relaxed it. It started from the Crystallography Open Database's entry 9013496, which PET-MAD relaxed first."], "structure_relaxed_by_PET_MAD": {"cell_angstrom": [[-7.267, -7.552, 0.0], [2.907, -10.069, 0.0], [0.0, 0.0, 26.158]], "elements": ["W", "W", "W", "W", "W", "W", "W", "W", "W", "W", "W", "W", "W", "C", "C", "C", "C", "C", "C", "C", "C", "C", "C", "C", "C", "C", "W", "W", "W", "W", "W", "W", "W", "W", "W", "W", "W", "W", "W", "C", "C", "C", "C", "C", "C", "C", "C", "C", "C", "C", "C", "C", "W", "W", "W", "W", "W", "W", "W", "W", "W", "W", "W", "W", "W", "C", "C", "C", "C", "C", "C", "C", "C", "C", "C", "C", "C", "C", "Cu", "Cu", "Cu", "Cu", "Cu", "Cu", "Cu", "Cu", "Cu", "Cu", "Cu", "Cu", "Au", "Au", "Au", "Au", "Cu", "Cu", "Cu", "Cu", "Cu", "Cu", "Cu", "Cu", "Cu", "Cu", "Cu", "Cu", "Au", "Au", "Au", "Au", "Cu", "Cu", "Cu", "Cu", "Cu", "Cu", "Cu", "Cu", "Cu", "Cu", "Cu", "Cu", "Au", "Au", "Au", "Au", "Cu", "Cu", "Cu", "Cu", "Cu", "Cu", "Cu", "Cu", "Cu", "Cu", "Cu", "Cu", "Au", "Au", "Au", "Au"], "positions_angstrom": [[-2.907, -15.104, 5.5], [-4.36, -12.587, 5.5], [-5.814, -10.07, 5.5], [-1.454, -12.587, 5.5], [-2.907, -10.07, 5.5], [-4.36, -7.552, 5.5], [-0.0, -10.07, 5.5], [-1.454, -7.552, 5.5], [-2.907, -5.035, 5.5], [1.453, -7.552, 5.5], [-0.0, -5.035, 5.5], [-1.454, -2.518, 5.5], [-0.0, -0.0, 5.5], [-2.907, -13.426, 6.859], [-4.36, -10.908, 6.859], [-5.814, -8.391, 6.859], [-1.454, -10.908, 6.859], [-2.907, -8.391, 6.859], [-4.36, -5.874, 6.859], [-0.0, -8.391, 6.859], [-1.454, -5.874, 6.859], [-2.907, -3.357, 6.859], [1.453, -5.874, 6.859], [-0.0, -3.357, 6.859], [1.453, -10.908, 6.859], [-4.36, -15.943, 6.859], [-2.907, -15.104, 8.296], [-4.36, -12.586, 8.296], [-5.813, -10.069, 8.296], [-1.453, -12.586, 8.296], [-2.907, -10.069, 8.296], [-4.36, -7.552, 8.296], [0.0, -10.069, 8.296], [-1.453, -7.552, 8.296], [-2.907, -5.034, 8.296], [1.453, -7.552, 8.296], [0.0, -5.034, 8.296], [-1.453, -2.517, 8.296], [0.0, 0.0, 8.296], [-2.91, -13.422, 9.678], [-4.37, -10.91, 9.685], [-5.814, -8.383, 9.682], [-1.459, -10.906, 9.664], [-2.91, -8.396, 9.682], [-4.351, -5.875, 9.682], [0.006, -8.388, 9.678], [-1.444, -5.882, 9.685], [-2.903, -3.362, 9.664], [1.455, -5.872, 9.699], [0.001, -3.361, 9.678], [1.459, -10.902, 9.664], [-4.355, -15.931, 9.685], [-2.881, -15.094, 11.17], [-4.373, -12.576, 11.21], [-5.83, -10.05, 11.171], [-1.444, -12.579, 11.173], [-2.928, -10.087, 11.18], [-4.358, -7.55, 11.17], [0.004, -10.077, 11.172], [-1.457, -7.576, 11.17], [-2.876, -5.042, 11.179], [1.472, -7.542, 11.21], [0.002, -5.05, 11.21], [-1.461, -2.513, 11.173], [2.903, -10.038, 11.18], [-2.88, -13.42, 12.378], [-4.422, -10.872, 12.473], [-5.835, -8.341, 12.431], [-1.469, -10.887, 12.394], [-2.93, -8.432, 12.428], [-4.305, -5.872, 12.43], [-0.004, -8.411, 12.376], [-1.445, -5.942, 12.473], [-2.911, -3.382, 12.395], [1.454, -5.869, 12.503], [-0.012, -3.336, 12.376], [1.485, -10.898, 12.394], [-4.296, -15.899, 12.473], [-5.88, -18.846, 14.268], [-4.352, -23.701, 13.955], [-9.805, -22.764, 13.853], [-7.657, -27.612, 13.893], [-2.994, -19.759, 13.856], [-2.004, -24.638, 13.949], [-7.138, -23.026, 13.888], [-5.443, -28.387, 14.269], [-4.104, -17.316, 13.889], [-2.366, -22.134, 13.951], [-7.57, -20.72, 14.267], [-6.096, -25.433, 13.858], [-5.009, -21.26, 14.37], [-3.787, -26.428, 14.371], [-8.721, -25.17, 14.153], [-7.188, -30.336, 14.37], [-6.532, -21.822, 16.365], [-5.133, -26.836, 16.44], [-2.911, -18.05, 16.263], [-1.47, -23.09, 16.376], [-3.969, -22.448, 16.374], [-5.445, -17.397, 16.367], [-7.614, -26.215, 16.258], [-9.07, -21.23, 16.44], [-4.69, -19.891, 16.439], [-3.277, -24.932, 16.373], [-8.364, -23.688, 16.258], [-6.914, -28.737, 16.366], [-5.82, -24.3, 16.235], [-7.265, -19.296, 16.421], [-2.148, -20.56, 16.236], [-3.653, -15.542, 16.234], [-3.634, -20.974, 18.513], [-2.181, -26.009, 18.513], [-7.267, -24.75, 18.513], [-5.814, -29.784, 18.513], [-6.177, -20.345, 18.513], [-4.724, -25.379, 18.513], [-9.811, -24.121, 18.513], [-8.357, -29.155, 18.513], [-5.451, -22.862, 18.513], [-3.997, -27.897, 18.513], [-9.084, -26.638, 18.513], [-7.631, -31.672, 18.513], [-4.361, -18.457, 18.513], [-2.907, -23.491, 18.513], [-7.994, -22.233, 18.513], [-6.541, -27.267, 18.513], [-5.814, -18.876, 20.658], [-4.361, -23.911, 20.658], [-9.447, -22.652, 20.658], [-7.994, -27.687, 20.658], [-3.271, -19.506, 20.658], [-1.817, -24.54, 20.658], [-6.904, -23.282, 20.658], [-5.451, -28.316, 20.658], [-3.997, -16.988, 20.658], [-2.544, -22.023, 20.658], [-7.631, -20.764, 20.658], [-6.177, -25.799, 20.658], [-5.087, -21.394, 20.658], [-3.634, -26.428, 20.658], [-8.721, -25.17, 20.658], [-7.267, -30.204, 20.658]]}, "structure_relaxed_by_DFT": {"cell_angstrom": [[-7.267, -7.552, 0.0], [2.907, -10.069, 0.0], [0.0, 0.0, 26.158]], "elements": ["W", "W", "W", "W", "W", "W", "W", "W", "W", "W", "W", "W", "W", "C", "C", "C", "C", "C", "C", "C", "C", "C", "C", "C", "C", "C", "W", "W", "W", "W", "W", "W", "W", "W", "W", "W", "W", "W", "W", "C", "C", "C", "C", "C", "C", "C", "C", "C", "C", "C", "C", "C", "W", "W", "W", "W", "W", "W", "W", "W", "W", "W", "W", "W", "W", "C", "C", "C", "C", "C", "C", "C", "C", "C", "C", "C", "C", "C", "Cu", "Cu", "Cu", "Cu", "Cu", "Cu", "Cu", "Cu", "Cu", "Cu", "Cu", "Cu", "Au", "Au", "Au", "Au", "Cu", "Cu", "Cu", "Cu", "Cu", "Cu", "Cu", "Cu", "Cu", "Cu", "Cu", "Cu", "Au", "Au", "Au", "Au", "Cu", "Cu", "Cu", "Cu", "Cu", "Cu", "Cu", "Cu", "Cu", "Cu", "Cu", "Cu", "Au", "Au", "Au", "Au", "Cu", "Cu", "Cu", "Cu", "Cu", "Cu", "Cu", "Cu", "Cu", "Cu", "Cu", "Cu", "Au", "Au", "Au", "Au"], "positions_angstrom": [[-2.907, -15.104, 5.5], [-4.36, -12.587, 5.5], [-5.814, -10.07, 5.5], [-1.454, -12.587, 5.5], [-2.907, -10.07, 5.5], [-4.36, -7.552, 5.5], [-0.0, -10.07, 5.5], [-1.454, -7.552, 5.5], [-2.907, -5.035, 5.5], [1.453, -7.552, 5.5], [-0.0, -5.035, 5.5], [-1.454, -2.518, 5.5], [-0.0, -0.0, 5.5], [-2.907, -13.426, 6.859], [-4.36, -10.908, 6.859], [-5.814, -8.391, 6.859], [-1.454, -10.908, 6.859], [-2.907, -8.391, 6.859], [-4.36, -5.874, 6.859], [-0.0, -8.391, 6.859], [-1.454, -5.874, 6.859], [-2.907, -3.357, 6.859], [1.453, -5.874, 6.859], [-0.0, -3.357, 6.859], [1.453, -10.908, 6.859], [-4.36, -15.943, 6.859], [-2.907, -15.104, 8.296], [-4.36, -12.586, 8.296], [-5.813, -10.069, 8.296], [-1.453, -12.586, 8.296], [-2.907, -10.069, 8.296], [-4.36, -7.552, 8.296], [0.0, -10.069, 8.296], [-1.453, -7.552, 8.296], [-2.907, -5.034, 8.296], [1.453, -7.552, 8.296], [0.0, -5.034, 8.296], [-1.453, -2.517, 8.296], [0.0, 0.0, 8.296], [-2.908, -13.419, 9.671], [-4.371, -10.912, 9.667], [-5.817, -8.383, 9.665], [-1.455, -10.91, 9.665], [-2.912, -8.398, 9.665], [-4.352, -5.875, 9.665], [0.007, -8.393, 9.671], [-1.445, -5.882, 9.667], [-2.904, -3.357, 9.666], [1.454, -5.874, 9.685], [-0.006, -3.361, 9.671], [1.452, -10.906, 9.666], [-4.358, -15.931, 9.667], [-2.884, -15.11, 11.136], [-4.374, -12.579, 11.172], [-5.82, -10.046, 11.138], [-1.446, -12.589, 11.178], [-2.937, -10.077, 11.14], [-4.36, -7.552, 11.148], [-0.005, -10.074, 11.177], [-1.471, -7.569, 11.139], [-2.886, -5.057, 11.14], [1.467, -7.544, 11.173], [-0.0, -5.051, 11.172], [-1.456, -2.51, 11.178], [2.914, -10.04, 11.139], [-2.895, -13.469, 12.326], [-4.4, -10.878, 12.394], [-5.836, -8.356, 12.376], [-1.498, -10.883, 12.333], [-2.927, -8.428, 12.377], [-4.32, -5.873, 12.378], [-0.044, -8.381, 12.326], [-1.46, -5.923, 12.393], [-2.909, -3.409, 12.335], [1.453, -5.874, 12.43], [0.03, -3.325, 12.326], [1.498, -10.883, 12.334], [-4.314, -15.921, 12.395], [-5.834, -18.916, 14.179], [-4.369, -23.769, 13.86], [-9.721, -22.714, 13.829], [-7.702, -27.614, 13.846], [-3.089, -19.7, 13.843], [-1.946, -24.612, 13.871], [-7.111, -23.065, 13.844], [-5.411, -28.312, 14.178], [-4.085, -17.287, 13.84], [-2.42, -22.093, 13.863], [-7.655, -20.732, 14.179], [-6.102, -25.553, 13.846], [-5.059, -21.336, 14.246], [-3.696, -26.434, 14.246], [-8.723, -25.165, 14.068], [-7.231, -30.259, 14.244], [-6.558, -21.814, 16.249], [-5.119, -26.817, 16.288], [-2.912, -18.063, 16.156], [-1.472, -23.101, 16.246], [-3.961, -22.445, 16.246], [-5.438, -17.424, 16.248], [-7.604, -26.212, 16.152], [-9.093, -21.227, 16.288], [-4.68, -19.912, 16.288], [-3.284, -24.93, 16.247], [-8.375, -23.684, 16.158], [-6.895, -28.719, 16.247], [-5.82, -24.28, 16.11], [-7.267, -19.296, 16.289], [-2.133, -20.574, 16.109], [-3.671, -15.551, 16.106], [-3.632, -20.974, 18.365], [-2.179, -26.008, 18.365], [-7.266, -24.75, 18.365], [-5.812, -29.784, 18.365], [-6.176, -20.344, 18.365], [-4.722, -25.379, 18.365], [-9.809, -24.12, 18.365], [-8.356, -29.155, 18.365], [-5.449, -22.862, 18.365], [-3.996, -27.896, 18.365], [-9.082, -26.638, 18.365], [-7.629, -31.672, 18.365], [-4.359, -18.456, 18.365], [-2.906, -23.491, 18.365], [-7.992, -22.232, 18.365], [-6.539, -27.267, 18.365], [-5.812, -18.876, 20.511], [-4.359, -23.911, 20.511], [-9.446, -22.652, 20.511], [-7.992, -27.686, 20.511], [-3.269, -19.505, 20.511], [-1.816, -24.54, 20.511], [-6.902, -23.281, 20.511], [-5.449, -28.316, 20.511], [-3.996, -16.988, 20.511], [-2.542, -22.023, 20.511], [-7.629, -20.764, 20.511], [-6.176, -25.798, 20.511], [-5.086, -21.393, 20.511], [-3.632, -26.428, 20.511], [-8.719, -25.169, 20.511], [-7.266, -30.204, 20.511]]}, "work_of_adhesion_is_capped": "The calculated work to part is larger than the metal's own work of cohesion, so the work of adhesion is the latter. The work to part is the interface's, and a margin of under about 0.1 J/m² doesn't settle which would break first.", "run_times": ["search of a film's placings with PET-MAD (142 atoms): 213 s on 16 vCPUs (AMD EPYC).", "r²SCAN+rVV10 relaxation of a slab, 5 runs (64 to 142 atoms): 71 to 862 s each on 16 vCPUs (AMD EPYC, Intel Xeon)."]}